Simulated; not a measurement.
{"formula": "Li", "space_group": "Im-3m", "property": "sound speeds, the Debye temperature, and rough estimates of the thermal conductivity", "method": {"name": "Christoffel's equation for sound, starting from the crystal as relaxed in PBE+D3", "program": "dft", "in_general": "The elastic constants, from strained cells in the ground state's own method, give the speeds and the Debye temperature. Cahill's model gives the conductivity of a glass, and Slack's formula a rough one for the crystal, with no scattering calculated and the anharmonicity guessed from Poisson's ratio. In our test on 51 measured crystals, with r²SCAN's elastic constants, Slack's was typically off by a factor of 2.6, either way. The ground state's own program gives the stresses. Our own scripts fit the elastic constants to them, and apply the published formulas."}, "caution": "Some of these results are doubtful; see the notes after them.", "values": {"longitudinal_sound_speed_of_a_polycrystal_in_km/s": null, "shear_sound_speed_of_a_polycrystal_in_km/s": null, "Debye_mean_of_the_sound_speeds_in_km/s": null, "highest_sound_speed_in_any_direction_in_km/s": null, "lowest_sound_speed_in_any_direction_in_km/s": null, "acoustic_impedance_of_a_polycrystal_in_MRayl": null, "Debye_temperature_from_the_elastic_constants_in_K": null, "least_lattice_thermal_conductivity_at_300_K_by_Cahill's_model_in_W/(m_K)": null, "lattice_thermal_conductivity_at_300_K_by_Slack's_formula_in_W/(m_K)": null}, "structure": {"cell": {"a": 3.322}, "sites": [["Li", "2a", 0, 0, 0]], "relaxed_in": "PBE+D3", "starting_structure": "a measured one from the Crystallography Open Database"}, "notes_on_the_results": {"notes": ["Sound, from the elastic constants by the DFT code's PBE+D3: there are no speeds to give.", "Elastic constants in GPa (atoms relaxed under strains of about 2%): C₁₁ = 16.2, C₁₂ = 15.3, C₄₄ = 11.7.", "Hill's mean would give a bulk modulus of 15.6 GPa and a shear modulus of 4.1 GPa. Those may be far off, and don't count as results, since a strain in the proportions ε₁ = ε₂ = −0.5, ε₃ = 1 costs too little to tell whether the crystal is mechanically stable."]}, "run_times": {"this_calculation": ["PBE+D3 relaxation in a fixed cell for the elastic constants, 2 runs (1 atom, 28×28×28 k-mesh, 1 step): 4 s each on 4 vCPUs (AMD EPYC)."]}}